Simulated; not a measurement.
{"formula": "Sc4Mg3Pd", "space_group": "P4/mmm", "property": "orbital make-up of the electronic states", "method": {"name": "r²SCAN, with Löwdin's projections of the states", "program": "our DFT code", "known_error": "In our tests on 61 crystals, our DFT code and VASP agreed within 0.05 eV on a centre and 1 point on a share nine times in ten, but another choice of orbitals often changes a share by 10 to 60% of itself, and typically moves a centre by 0.1 eV, or by 0.3 for an early metal's d and 0.7 for a metal's p."}, "notes": ["Our DFT code projects the states on free atoms' orbitals, made orthogonal by Löwdin's method, and our own script averages over energy, so counts and shares are approximate.", "A shell's centre is the mean energy of the middle 80% of its filled states, over all its element's atoms, and its marks are the means around their 10% and 90% points. Its count includes its share of the bonds, so a formally empty shell has one too.", "Energies are from the Fermi level, and states are counted down to −12 eV, or −17 for Sc 3d. A shell may have gaps between its marks, so its centre is a mean and needn't be a level. Weight in a distant band can pull a mark far out, and the centre too.", "Densities of states are of both spins, and are converged to about 5%, except beside narrow peaks and in dips. Those at the Fermi level are averaged over about 0.1 eV, so beside a steep edge they take in its tail.", "The rest of the states lies in shells that aren't named, such as most elements' outer s, or in no orbital, as between the atoms. Most metals' empty p shells aren't projected on, so their neighbours' counts and shares take in part of that weight.", "The d shell of Sc is wide enough to take in part of the neighbours' states, so its weight in the filled states and at the Fermi level can be too high."], "caution": "The crystal's structure or ground state is in some doubt; see the notes after the results.", "values": {"filled_shells": {"Sc 3d": {"electrons_per_atom": 2.0, "centre_eV": -1.17, "lower_mark_eV": -3.4, "upper_mark_eV": -0.2}, "Pd 4d": {"electrons_per_atom": 9.3, "centre_eV": -3.58, "lower_mark_eV": -4.2, "upper_mark_eV": -2.6}}, "states_at_the_fermi_level_per_eV_per_atom": 0.69, "mean_states_per_eV_per_atom_in_ranges_from_the_fermi_level": {"−1.5 to 0 eV": 0.74, "−0.3 to 0 eV": 0.93, "0 to 0.3 eV": 0.63, "0 to 1.5 eV": 1.04}, "shares_at_the_fermi_level_percent": {"Sc 3d": 69, "Pd 4d": 3, "the rest": 28}, "states_at_the_fermi_level_per_eV_per_atom_of_its_element": {"Sc 3d": 0.96, "Pd 4d": 0.15}}, "structure": {"cell": {"a": 3.441, "c": 14.71}, "sites": [["Sc", "2g", 0, 0, 0.1326], ["Sc", "2g", 0, 0, 0.3956], ["Mg", "1c", 0.5, 0.5, 0], ["Mg", "2h", 0.5, 0.5, 0.2618], ["Pd", "1d", 0.5, 0.5, 0.5]], "relaxed_in": "r²SCAN", "starting_structure": "a calculated one from the Alexandria database"}, "ground_state": {"method": "r²SCAN", "program": "our DFT code", "energy_above_hull_meV_per_atom": 25, "magnetic_order": "antiferromagnetic", "kind_of_order_is_decided_in_this_method": false}, "notes_on_the_results": {"notes": ["Within 1.5 eV of the Fermi level the density of states, per eV and atom and averaged over about 0.1 eV, is highest (1.64) at the upper end of that range. Within 1.5 eV of the Fermi level it is lowest (0.43) at −1.35 eV.", "The remaining notes are on the crystal's structure and ground state.", "The magnetic order is undecided, since the lowest states are too close to rank with confidence. DFT often gives a metal weak moments that the real one lacks, so this one's may not be real."]}, "run_times": {"this_property": ["Our DFT code, r²SCAN single point with density of states (8 atoms, 300 k-points, 1,805-point k-mesh for the density of states, spin-polarised): 53 s on 16 vCPUs (AMD EPYC)."]}}